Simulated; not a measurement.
{"formula": "InAl4S7", "space_group": "Pmn2_1", "property": "orbital make-up of the electronic states", "method": {"name": "r²SCAN, with Löwdin's projections of the states", "program": "our DFT code", "known_error": "In our tests on 61 crystals, our DFT code and VASP agreed within 0.05 eV on a centre and 1 point on a share nine times in ten, but another choice of orbitals often changes a share by 10 to 60% of itself, and typically moves a centre by 0.1 eV, or by 0.3 for an early metal's d and 0.7 for a metal's p."}, "notes": ["Our DFT code projects the states on free atoms' orbitals, made orthogonal by Löwdin's method, and our own script averages over energy, so counts and shares are approximate.", "A shell's centre is the mean energy of the middle 80% of its filled states, over all its element's atoms, and its marks are the means around their 10% and 90% points. Its count includes its share of the bonds, so a formally empty shell has one too.", "Energies are from the valence-band top, and states are counted down to −17 eV. A shell may have gaps between its marks, so its centre is a mean and needn't be a level. Weight in a distant band can pull a mark far out, and the centre too.", "The shares of the highest filled and the lowest empty state are means over any states that are degenerate with them. Those within 0.3 eV can differ, since a flatter band nearby can outweigh that state.", "The rest of the states lies in shells that aren't named, such as most elements' outer s, or in no orbital, as between the atoms.", "These states are calculated without spin–orbit coupling, which would split In 5p.", "The remaining notes are on the crystal's structure and ground state.", "r²SCAN can choose the wrong magnetic order, or give one to a crystal that really has none."], "caution": "The crystal's structure or ground state is in some doubt; see the notes after the results.", "values": {"filled_shells": {"In 5s": {"electrons_per_atom": 1.3, "centre_eV": -3.79, "lower_mark_eV": -7.7, "upper_mark_eV": 0.0}, "In 5p": {"electrons_per_atom": 1.2, "centre_eV": null, "lower_mark_eV": null, "upper_mark_eV": -0.1}, "Al 3p": {"electrons_per_atom": 1.6, "centre_eV": null, "lower_mark_eV": null, "upper_mark_eV": -2.1}, "S 3p": {"electrons_per_atom": 4.7, "centre_eV": -2.77, "lower_mark_eV": -5.5, "upper_mark_eV": -1.0}}, "shares_within_0.3_eV_of_the_valence_band_top_percent": {"S 3p": 44, "In 5s": 32, "In 5p": 19, "Al 3p": 2, "the rest": 3}, "shares_within_0.3_eV_of_the_conduction_band_bottom_percent": {"In 5s": 45, "S 3p": 32, "In 5p": 15, "Al 3p": 3, "the rest": 5}, "shares_of_the_highest_filled_state_percent": {"S 3p": 48, "In 5s": 30, "In 5p": 17, "Al 3p": 2, "the rest": 3}, "shares_of_the_lowest_empty_state_percent": {"In 5s": 43, "S 3p": 36, "In 5p": 12, "Al 3p": 3, "the rest": 6}}, "structure": {"cell": {"a": 15.118, "b": 6.391, "c": 6.035}, "sites": [["In", "2a", 0, 0.0629, 0], ["Al", "4b", 0.1238, 0.3432, 0.4881], ["Al", "4b", 0.2446, 0.8214, 0.496], ["S", "2a", 0, 0.16, 0.5776], ["S", "4b", 0.1233, 0.6673, 0.6066], ["S", "4b", 0.126, 0.3202, 0.1105], ["S", "4b", 0.2448, 0.1621, 0.6153]], "relaxed_in": "r²SCAN", "starting_structure": "a calculated one from the Alexandria database"}, "ground_state": {"method": "r²SCAN", "program": "our DFT code", "energy_above_hull_meV_per_atom": 69, "magnetic_order": "antiferromagnetic"}, "notes_on_the_results": {"notes": ["Part of In 5p lies far down, among the s bands, which pull its lower mark down to −13.1 eV, and can pull its centre too, which comes out at −4.09 eV, so neither is given as a value.", "Part of Al 3p lies far down, among the s bands, which pull its lower mark down to −13.2 eV, and can pull its centre too, which comes out at −6.58 eV, so neither is given as a value.", "The remaining notes are on the crystal's structure and ground state.", "Where a spin is spread over several atoms, as here, the gap in r²SCAN was typically about half of HSE06's in our tests."]}, "run_times": {"this_property": ["Our DFT code, r²SCAN single point with density of states (48 atoms, 36 k-points, 180-point k-mesh for the density of states, spin-polarised): 5.0 min on 16 vCPUs (AMD EPYC)."]}}